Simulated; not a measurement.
{"formula": "HfSbAs", "space_group": "P4/nmm", "property": "plasma frequency and Fermi velocity", "method": {"name": "r²SCAN", "program": "The DFT code and BoltzTraP2 26.3.1", "known_error": "In our tests on 28 metals, its plasma frequencies missed the measured ones by 13% in the median and were mostly too high, most of all in the magnets Fe and FeSn, at 1.7 and 2.6 times the measured."}, "notes": ["BoltzTraP2 interpolated the bands from 2592 irreducible k-points. The sums over the Fermi surface are at 300 K, without spin–orbit coupling. The plasma frequency is Drude's, unscreened. All electrons are taken to have one mean free path λ, which isn't calculated. Correlations that make electrons heavier are left out."], "structure": {"origin_choice": 2, "cell": {"a": 3.896, "c": 8.372}, "sites": [["Hf", "2c", 0.25, 0.25, 0.2475], ["Sb", "2c", 0.25, 0.25, 0.6174], ["As", "2a", 0.75, 0.25, 0]], "relaxed_in": "r²SCAN", "starting_structure": "a calculated one from the Alexandria database"}, "values": {"plasma_frequency_eV": 4.83, "rms_fermi_velocity_1e5_m_per_s": 6.86, "resistivity_times_mean_free_path_1e-16_ohm_m2": 15.8, "lowest_plasma_frequency_eV": 2.56, "highest_plasma_frequency_eV": 5.63, "resistivity_times_mean_free_path_along_best_axis_1e-16_ohm_m2": 11.9, "resistivity_times_mean_free_path_along_worst_axis_1e-16_ohm_m2": 47.1}, "ground_state": {"method": "r²SCAN", "program": "dft", "energy_above_hull_meV_per_atom": 130, "magnetic_order": "none"}, "notes_on_the_results": {"notes": ["The plasma frequency is 5.63 eV in the ab plane and 2.56 along c, with a root mean square of 4.83. On their own k-mesh, these sums have 0.40 states per eV and atom at the Fermi level.", "The resistivity times λ is 11.9 × 10⁻¹⁶ Ω m² in the ab plane and 47.1 along c, with a harmonic mean of 15.8."]}, "run_times": {"this_property": ["r²SCAN single point with band energies, 2 runs (6 atoms, 384 k-points): 17 s (bands at 72 k-points) and 21 s (bands at 164 k-points) on 4 vCPUs (AMD EPYC).", "r²SCAN single point with band energies, 7 runs (6 atoms, 384 k-points): from 9 s (bands at 320 k-points) to 30 s (bands at 2,592 k-points) on 16 vCPUs, summing to 1.7 min.", "BoltzTraP2, band interpolation and Boltzmann transport, 5 runs (6 atoms, 5 bands): from 7 s (72 irreducible k-points) to 55 s (2,592 irreducible k-points) on 4 vCPUs (AMD EPYC), summing to 90 s.", "Together these used 35 vCPU-minutes."]}}